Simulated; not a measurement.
{"formula": "Ca2CoNi3Ge4", "space_group": "P-4m2", "property": "magnetocrystalline anisotropy and orbital moments", "method": {"name": "r²SCAN with spin–orbit coupling, in the projected form, by second variation, summed by tetrahedra", "program": "dft", "known_error": "On 20 ferromagnetic metals in our tests, given their measured structures and orders, it had the measured easy direction for 16 and the anisotropy constant within a factor of two for 10, but another order can reverse its sign. r²SCAN has no unique form for spins that can tilt. On 60 random magnets with small cells, in the DFT code but with smearing, older PAW data and coarser k-meshes, the spin–orbit part in its multicollinear form, which we trust less, differed from the projected form's by a median of 21%, and had the other sign for 6. In the projected form, second variation came within 10% of self-consistent runs for 56 of the 58 of those that had both."}, "notes": ["In the calculated order, spins are opposed in all of the Co–Co pairs at 4.06 Å and in none at 5.74 Å. The real crystal's pattern can be another.", "The anisotropy is for 0 K, and includes the dipolar energy. We haven't tested the orbital moments against measurements.", "The remaining notes are on the crystal's structure and ground state.", "r²SCAN puts the magnetic metals Cr, Fe and Co too low in energy beside many of their compounds, so one that has been made can seem unstable, most of all where that element is among its competing phases.", "r²SCAN can give a metal moments that are too large, or that the real one lacks, and can choose the wrong order."], "values": {"anisotropy_constant_MJ_per_m3": -0.16, "anisotropy_energy_meV_per_magnetic_atom": -0.16, "easy_plane_at_right_angles_to": "c", "direction_is_clear_of_the_k_point_error": true, "orbital_moments_μB": {"spins along c": {"Co": 0.058}, "spins along a": {"Co": 0.067}}}, "structure": {"cell": {"a": 4.061, "c": 9.764}, "sites": [["Ca", "2g", 0, 0.5, 0.2488], ["Co", "1a", 0, 0, 0], ["Ni", "1b", 0.5, 0.5, 0], ["Ni", "2g", 0, 0.5, 0.6278], ["Ge", "1c", 0.5, 0.5, 0.5], ["Ge", "1d", 0, 0, 0.5], ["Ge", "2g", 0, 0.5, 0.8744]], "relaxed_in": "r²SCAN", "starting_structure": "a calculated one from the Alexandria database"}, "ground_state": {"method": "r²SCAN", "program": "dft", "energy_above_hull_meV_per_atom": 29, "magnetic_order": "antiferromagnetic"}, "notes_on_the_results": {"notes": ["Spin–orbit coupling is added to the collinear state by second variation. In r²SCAN the spin moments within atomic spheres are Co ±1.31 μB.", "The spins lie in the plane at right angles to c. Along c they cost 0.158 meV per magnetic atom more, so K = −0.157 MJ/m³, to within about 0.004 from the k-points and how they are summed.", "In meV per magnetic atom, the energy along a less that along c is made of −0.164 from spin–orbit coupling in second variation with smearing, +0.003 from removing the smearing and +0.002 from the dipolar fields between the atoms (without a sample's shape). Half the change in each element's spin–orbit energy is Ca −0.003, Co −0.169, Ni −0.010, Ge +0.021. That splits what two elements cause together equally between them, and would add up to the first part if second order were exact.", "Orbital moments are means over a site's atoms, projected on orthogonalised (Löwdin) atomic orbitals, in second variation, and positive where parallel to the atom's spin.", "The dipolar part is summed over the spin density of the run without spin–orbit coupling. It leaves out each atom's field on itself, taking an atom to be all the points that lie nearest to it.", "In its projected form, r²SCAN sees the spin density only along the direction that is being tested, so a tilt of the spins away from that direction has no exchange field.", "The finest k-mesh has 1,176 points. The directions' energies are summed on it by tetrahedra, which have no smearing but converge more slowly with the k-mesh. The density, the spin and orbital moments and the elements' shares have a Gaussian smearing of 0.1 eV. The PAW data and the cutoff, of 561 eV, are the defaults of the DFT code.", "The remaining notes are on the crystal's structure and ground state.", "The crystal lies 29 meV per atom above another structure of this formula, one from our own calculations in space group P-4m2 too but with its atoms arranged differently."]}, "run_times": {"this_property": ["r²SCAN single point (20 atoms, 147 k-points, spin-polarised): 48 s on 8 vCPUs (Intel Xeon).", "NumPy and SciPy, dipolar sum over the spin density: 12 s on 8 vCPUs (Intel Xeon).", "r²SCAN single point with force-theorem magnetic anisotropy, continued from the converged state (20 atoms, 147 k-points, 1,176-point k-mesh for the non-self-consistent bands, spin-polarised): 9.0 min on 8 vCPUs (Intel Xeon).", "Together these used 80 vCPU-minutes."]}}